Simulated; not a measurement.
{"formula": "C16H28Co2N2O22P4", "space_group": "P-1", "property": "band gap", "method": {"name": "HSE06, without phonons or spin–orbit coupling", "program": "dft", "known_error": "In our tests on 44 magnetic insulators of 3d metals, HSE06 missed the measured gap, mostly an edge of absorption, by 0.7 eV on average, and was usually too wide."}, "notes": ["Excitations within a partly filled d shell can absorb light far below this gap.", "Coordinates of k are in the reciprocal axes of the conventional cell.", "The remaining notes are on the crystal's structure and ground state.", "r²SCAN+rVV10 can choose the wrong magnetic order, or give one to a crystal that really has none."], "values": {"band_gap_eV": 3.47, "gap_type": "direct", "valence_top_at": "zone-boundary point k = (0.5, 0, 0)", "conduction_bottom_at": "zone-boundary point k = (0.5, 0, 0)", "least_direct_gap_eV": 3.47}, "structure": {"cell": {"a": 7.074, "b": 9.157, "c": 11.841, "alpha": 92.11, "beta": 109.42, "gamma": 109.62}, "sites": [["N", "2i", 0.0305, 0.3935, 0.1381], ["H", "2i", 0.0095, 0.987, 0.1573], ["H", "2i", -0.0112, 0.5178, 0.3913], ["H", "2i", 0.0172, 0.4473, 0.2119], ["H", "2i", 0.2044, 0.6446, 0.6796], ["H", "2i", 0.2708, 0.1157, 0.9175], ["H", "2i", 0.2421, 0.9307, 0.0698], ["H", "2i", 0.2718, 0.7747, 0.9006], ["H", "2i", 0.281, 0.0348, 0.4579], ["H", "2i", 0.3008, 0.3997, 0.7205], ["H", "2i", 0.3376, 0.5549, 0.1781], ["H", "2i", 0.4023, 0.4052, 0.0227], ["H", "2i", 0.4691, 0.881, 0.7404], ["H", "2i", 0.4095, 0.8193, 0.2496], ["H", "2i", 0.4419, 0.2456, 0.2823], ["Co", "2i", 0.1015, 0.2733, 0.4563], ["C", "2i", 0.0824, 0.2267, 0.9615], ["C", "2i", 0.1171, 0.1298, 0.8713], ["C", "2i", 0.11, 0.8241, 0.0169], ["C", "2i", 0.1306, 0.1983, 0.756], ["C", "2i", 0.1316, 0.7398, 0.9263], ["C", "2i", 0.2172, 0.4475, 0.1199], ["C", "2i", 0.2477, 0.3648, 0.0327], ["C", "2i", 0.5012, 0.5344, 0.5604], ["P", "2i", 0.1336, 0.8016, 0.3446], ["P", "2i", 0.2297, 0.075, 0.6807], ["O", "2i", 0.047, 0.5866, 0.6528], ["O", "2i", 0.0944, 0.7228, 0.4496], ["O", "2i", 0.0963, 0.9061, 0.6765], ["O", "2i", 0.2186, 0.7205, 0.2713], ["O", "2i", 0.2369, 0.1291, 0.5621], ["O", "2i", 0.2817, 0.3568, 0.7922], ["O", "2i", 0.2914, 0.9786, 0.3876], ["O", "2i", 0.3407, 0.4641, 0.588], ["O", "2i", 0.3389, 0.3459, 0.3782], ["O", "2i", 0.4647, 0.1063, 0.7718], ["O", "2i", 0.4726, 0.7798, 0.7597]], "relaxed_in": "r²SCAN+rVV10", "starting_structure": "a measured one from the Crystallography Open Database"}, "ground_state": {"method": "r²SCAN+rVV10", "program": "dft", "energy_above_hull_meV_per_atom": 158, "band_gap_eV": 1.5, "magnetic_order": "antiferromagnetic"}, "notes_on_the_results": {"notes": ["The valence bands are as high at the zone-boundary point k = (0.5, −0.5, 0), to within 0.01 eV.", "The remaining notes are on the crystal's structure and ground state.", "Its volume ends 5% smaller than in the measured structure from which it began. The calculation leaves out thermal and zero-point expansion."]}, "run_times": {"this_property": ["HSE06 single point with band energies (74 atoms, 12 k-points, bands at 6 k-points, spin-polarised): 2.1 min on 32 vCPUs (AMD EPYC)."]}}